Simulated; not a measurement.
{"formula": "CeGdAl2O6", "space_group": "Imm2", "property": "magnetic ground state among collinear orders", "method": {"name": "r²SCAN+U (U = 1 eV on Ce)", "program": "dft", "known_error": "On oxides and halides of Ce and uranium we have tested it on only two measured magnets, which are too few to give its error."}, "notes": ["The moments are spins alone, and a site's is that within a sphere whose radius is about 0.4 of its atom's shortest bond.", "In our tests on UO₂, CeO₂ and CeF₃, the gap in r²SCAN+U was about 1 to 3 eV too narrow (against the measured gaps in Chen and Kaltsoyannis, J. Phys. Chem. C 126, 11426, 2022; Lukens et al., Chemical Science, 2023; and Itoh et al., Journal of Luminescence, 2009)."], "caution": "Some of these results are doubtful; see the notes after them.", "structure": {"cell": {"a": 5.298, "b": 7.481, "c": 5.322}, "sites": [["Ce", "2a", 0, 0, 0], ["Gd", "2b", 0, 0.5, 0.0111], ["Al", "4d", 0, 0.2499, 0.5016], ["O", "2a", 0, 0, 0.4431], ["O", "2b", 0, 0.5, 0.5738], ["O", "8e", 0.2448, 0.2849, 0.2455]], "relaxed_in": "r²SCAN+U (U = 1 eV on Ce)", "starting_structure": "a guess, made by putting other elements into another crystal's structure, and relaxing or resizing it with learned potentials"}, "values": {"magnetic_order": "ferrimagnetic", "kind_of_order_is_decided_in_this_method": false, "net_moment_μB_per_formula_unit": 6.0, "magnetisation_T": 0.66, "site_moments_μB": {"Ce": -0.93, "Gd": 6.88}, "list_of_orders": [{"order": "the ground state's order (spins opposed in all of the Ce–Gd pairs at 3.71 Å, all at 3.74 Å, none of the Ce–Ce pairs at 5.30 Å, none of the Gd–Gd pairs at 5.30 Å and none of the Ce–Ce pairs at 5.32 Å)", "energy_meV_per_magnetic_atom": -0.6}, {"order": "spins opposed in all of the Ce–Gd pairs at 3.71 Å, none at 3.74 Å, 4/5 of the Ce–Ce pairs at 5.30 Å, 4/5 of the Gd–Gd pairs at 5.30 Å and none of the Ce–Ce pairs at 5.32 Å", "energy_meV_per_magnetic_atom": -0.4}, {"order": "spins opposed in half of the Ce–Gd pairs at 3.71 Å, half at 3.74 Å, 3/5 of the Ce–Ce pairs at 5.30 Å, 3/5 of the Gd–Gd pairs at 5.30 Å and none of the Ce–Ce pairs at 5.32 Å", "energy_meV_per_magnetic_atom": -0.3}, {"order": "parallel spins", "energy_meV_per_magnetic_atom": 0}]}, "ground_state": {"method": "r²SCAN+U", "program": "dft", "energy_above_hull_meV_per_atom": 11}, "notes_on_the_results": {"notes": ["By their coarse meshes of k-points, the list's energies can be several meV off.", "The lowest orders that were compared lie within 1 meV per magnetic atom of each other, so in this method the crystal would order only below about 10 K, if at all, unless other pairs of spins couple more strongly.", "The magnetic order is undecided, since the lowest states are too close to rank with confidence. One of them has opposed spins and no net moment, and the values are for another. Spins are opposed in all of the Ce–Gd pairs at 3.71 Å and in all at 3.74 Å. The pairs that O bridges at over 140° are Ce–O–Ce at 5.30 Å (163 to 171°) and 5.32 Å (180°), all parallel; and Gd–O–Gd at 5.30 Å (164 to 174°) and 5.32 Å (180°), all parallel.", "This is the lowest state found from nine collinear starts. The list's distances and energies, per Ce or Gd atom, are from rougher runs with fewer k-points, on the structure relaxed from parallel spins. With the two compared states relaxed and with the full k-points, this state lies 0.6 meV per Ce or Gd atom below parallel spins. In the rougher runs, an opposed order at −0.4 meV per Ce or Gd atom has a gap in r²SCAN+U that is 0.05 eV wider than parallel spins'. The list leaves out further states, from −0.2 up.", "The electrons with a U may settle in several states, and this is the lowest that a search found in this cell. The orbitals with a U have less symmetry than the starting structure, and the atoms were free to follow. The moment on Ce is the spin alone, without the orbital moment, which opposes the spin and is usually larger. A run that starts from free atoms' orbitals, with high parallel spins, ends instead in another insulating state. That lies 2 meV per atom above the lowest state that a search of the orbitals finds, with both on a starting guess that a learned potential had relaxed and DFT hadn't."]}}